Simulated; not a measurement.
{"formula": "NaIn2AlCl6", "space_group": "P-3m1", "property": "Bader charges", "method": {"name": "r²SCAN+rVV10, with Bader's analysis of the density", "program": "our DFT code", "known_error": "In our tests on over 100 crystals, our DFT code's and VASP's mean charges of an element differed by 0.01 e in the median, and by about 0.3 e at most, in perchlorates, where our DFT code's match a calculation with all the electrons."}, "notes": ["A Bader charge is not an oxidation state: in a salt it's usually smaller, and in an alloy it also counts how the atoms share the space.", "Our own script averages the atoms' charges, and gives any maximum of the density on a bond between two like atoms of a non-metal or metalloid to those atoms.", "The remaining notes are on the crystal's structure and ground state.", "The gap of a halide in r²SCAN+rVV10 is typically 25 to 35% too narrow, by our tests."], "values": {"mean_charges_e": {"Na": 0.88, "In": 0.82, "Al": 2.47, "Cl": -0.83}, "mean_basin_volumes_Å3": {"Na": 9.0, "In": 32.3, "Al": 4.2, "Cl": 30.7}}, "structure": {"cell": {"a": 6.872, "c": 6.59}, "sites": [["Na", "1a", 0, 0, 0], ["In", "2d", "1/3", "2/3", 0.3472], ["Al", "1b", 0, 0, 0.5], ["Cl", "6i", 0.1603, 0.8397, 0.704]], "relaxed_in": "r²SCAN+rVV10", "starting_structure": "a calculated one from the Alexandria database"}, "ground_state": {"method": "r²SCAN+rVV10", "program": "our DFT code", "energy_above_hull_meV_per_atom": 38, "magnetic_order": "none"}, "notes_on_the_results": {"notes": ["The basins leave out 3% of the cell, where the density is under 0.001 electrons per bohr³."]}, "run_times": {"this_property": ["Our DFT code, r²SCAN+rVV10 single point with Bader charges (10 atoms, 180 k-points): 32 s on 4 vCPUs (Intel Xeon)."]}}